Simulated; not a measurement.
{"formula": "Sr2AgAuBi2", "space_group": "P3m1", "property": "optical response and colour of a metal", "method": {"name": "r²SCAN+rVV10", "program": "dft", "known_error": "In our tests on 21 metals, its reflectance near 633 nm missed the measured one by 4 percentage points in the median, but by 19 to 28 in copper, TiN and AuAl₂, and in an earlier test by 38 in VN."}, "notes": ["The spectrum is that of independent particles, without local fields or spin–orbit coupling. The free electrons' damping isn't calculated, but taken as 0.1 eV. The transitions between bands are smeared by 0.1 eV, and their lifetimes, which would smooth peaks and dips, are left out.", "A reflectance is a flat surface's at normal incidence, and the colour is that of its mirror reflection in daylight. They and ε are means over polarisations. The film is free-standing and has that mean ε, and the sunlight is AM1.5G. The sphere is far smaller than the wavelength, and a value for a range is a mean over photon energy."], "caution": "Some of these results are doubtful; see the notes after them.", "structure": {"cell": {"a": 4.851, "c": 8.612}, "sites": [["Sr", "1a", 0, 0, 0], ["Sr", "1a", 0, 0, 0.4979], ["Ag", "1b", "1/3", "2/3", 0.7288], ["Au", "1c", "2/3", "1/3", 0.2293], ["Bi", "1b", "1/3", "2/3", 0.2612], ["Bi", "1c", "2/3", "1/3", 0.7586]], "relaxed_in": "r²SCAN+rVV10", "starting_structure": "a calculated one from the Open Quantum Materials Database"}, "values": {"unscreened_plasma_energy_of_free_electrons_eV": null, "polarisation_of_plasmon_and_onset": "none, as they are those of the mean ε", "lowest_plasmon_eV": null, "interband_onset_eV": null, "reflectance_percent": {"450 nm": 52, "550 nm": 61, "633 nm": 51, "650 nm": 49}, "permittivity_at_633_nm": {"ε1": 30, "ε2": 17}, "interband_ε2": {"0.5 eV": 6.2, "0.75 eV": 10, "1 eV": 9.1, "1.25 eV": 7.6, "1.5 eV": 6.9, "2 eV": 22, "3 eV": 12, "5 eV": 6.3}, "colour_CIELAB": {"L*": 81, "a*": -8, "b*": 5, "C*": 9}, "sunlight_absorbed_by_an_opaque_piece_percent": 53, "daylight_through_a_10_nm_film_percent": 13, "width_of_hyperbolic_range_eV": 0.0, "absorption_of_a_small_sphere_in_water_um2_per_um3": {"400 to 700 nm": 13, "700 to 1350 nm": 2.1}, "mean_interband_ε2_from_800_to_2500_nm": 8.3}, "ground_state": {"method": "r²SCAN+rVV10", "program": "dft", "energy_above_hull_meV_per_atom": 0, "magnetic_order": "none"}, "notes_on_the_results": {"notes": ["In this method it is a semimetal, whose few free carriers depend on how the Fermi level is smeared. Their plasma energy comes out about 0.9 eV (1.1 across c and 0.4 along c), which is too rough to count as a value, and the plasmon gets none either.", "Up to 8 eV, the mean ε₂ of the transitions between bands has local peaks of 9.7 at 0.8 eV and 38 at 2.2 eV. It is already over 1 at 0.3 eV, the lowest energy that is looked at, so no onset is given.", "At 633 nm, depending on the polarisation, it reflects 49% across c and 56% along c, a contrast of 6 points by the unrounded values.", "The absorption of a small sphere of it in water has no strong, clear peak between 0.5 and 5 eV, but rises to 69 μm² per μm³ by 5 eV. The sphere's plasmon needs ε₁ near −3.5 and a small ε₂.", "From 3.86 eV to 6.71 eV, ε₁ is negative for one polarisation and positive for another, and that is the widest of several such stretches. But to count as hyperbolic it has to be larger in size than ε₂ in both, and no such range is 0.05 eV wide. Within that stretch it comes nearest at 4.27 eV, where ε is −3.3 + 8.1i across c and 1.8 + 4.5i along c."]}, "run_times": {"this_property": ["r²SCAN+rVV10 single point with independent-particle optics (6 atoms, 375 k-points, 58 empty bands, k·p interpolation between the k-points): 35 min on 4 vCPUs (AMD EPYC)."]}}